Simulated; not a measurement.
{"material": "amorphous SiO₂/largely crystalline HfO₂ with an oxide layer of 50% Rb and 50% Tb", "family": "dipole layers between amorphous silica and largely crystalline hafnia", "design": {"dopant": "Rb", "codopant": "Tb", "share": 50}, "added_cations_1e14_per_cm2": {"Rb": 3.63, "Tb": 3.63}, "method": "Learned potentials made this structure. NEP89 quenched the two films, and PET-MAD relaxed them, and then, with every mass set to 25 u, melted the middle of the stack at 5000 K, held it at 3200 K for 4.5 ps, cooled it to 1400 K in 9 ps and then to 100 K, and relaxed it. r²SCAN in our DFT code at 500 eV (PAW, Γ point, dipole correction) then relaxed it for up to 12 steps, towards 0.12 eV/Å. Atoms tagged 0 stayed where the potentials put them, and those tagged 2 moved as one body. The undoped stacks' and crystalline oxides' values were calculated beforehand in our DFT code, with the same PAW files. A threshold shift is the vacuum step of a blank, which is the same stack with a layer of HfO₂, less this stack's. The learned potential is poor for open 4f shells, so it melted Y in place of Tb, and only the DFT relaxation tells the two apart. There Tb is trivalent, with its 4f electrons held in the core, so their levels are left out of the gap.", "check_against_measurements": "This method missed its check: for six elements, differences between mean shifts were 0.32 V off, where 0.25 was allowed and predicting no change gives 0.44. That supports a large change's direction, and not its size. The other quantities are unchecked. No measured shift was compared for Rb. No measured shift was compared for Tb.", "limits": "There is no silicon channel, gate metal or fixed charge, and the layer was put at the interface by hand. The potentials have no explicit long-range electrostatics. PET-MAD's energies favour large dipoles more than r²SCAN's do, so it probably exaggerates differences between layers. The slab's free faces can set its gap. The melt's height is fixed by an assumed volume for each oxide, which the added thickness mostly repeats.", "note": "This is one small glass. Its step scatters from glass to glass by 0.6 to 1.2 V, depending on the layer, so only the mean of many is a prediction. A state's shares are as our DFT code divides it among the atoms, and another division would give other shares.", "caution": "Some of these results are doubtful; see the notes after them.", "zero_of_the_shifts": "The blank only adds HfO₂ to HfO₂, which should shift nothing, yet its vacuum step lies 0.26 ± 0.05 V from that of the stack with no layer, for an unknown cause. So the zero of these shifts is unsure by about that much, and those from the blank were mostly more negative than the measured ones.", "threshold_shift_of_all_cells_V": {"mean": -1.155, "standard_error": 0.095, "cells": 125, "mean_from_the_stack_with_no_layer": -0.887}, "r2SCAN": {"vacuum_step_hafnia_less_silica_eV": -1.507, "slab_gap_eV": 3.732, "highest_filled_state_shares": {"O": 0.95, "Si": 0.0, "Hf": 0.03, "Tb": 0.01, "Rb": 0.01}, "lowest_empty_state_shares": {"O": 0.39, "Si": 0.0, "Hf": 0.61, "Tb": 0.0, "Rb": 0.0}, "threshold_shift_V": 0.277, "largest_force_left_eV_per_angstrom": 0.084, "dopants": {"Rb": {"effective_coordination_number": 6.16, "oxygen_bond_angstrom": 3.004, "share_of_its_oxygens_on_Si": 0.71, "share_of_its_oxygens_on_Hf": 0.33}, "Tb": {"effective_coordination_number": 5.42, "oxygen_bond_angstrom": 2.256, "share_of_its_oxygens_on_Si": 0.42, "share_of_its_oxygens_on_Hf": 0.58}}, "Si_O_Si_bridges": 42, "oxygens_on_one_Si": 12, "O_O_bonds": 0}, "structure_from_the_learned_potentials": {"cell_angstrom": [10.5, 10.5, 29.0], "elements": "O Si O O Si Si O O O O O Si O Si O Si O O Si O O O O Si Si O Si O Si O Si O O O Si Si O O Si O O O Si O Si O Si Si Si O O O Si Si O O O Si O O O O O O O Si O O O O O O O O O Hf Hf O O O O O O O O Hf O O O O O O O Hf O O O O O O Hf Hf O O O O Hf O Hf Hf O O O Hf Hf O O O O Hf O O O Hf O Hf O O O Hf Hf Hf O Hf O Hf O Hf Hf Hf Hf O O Hf O Tb O O O O O O O Tb Tb Rb Tb Rb Rb Rb", "tags": "1000001100100110001011011011110010101011100100010011000011100010000010102122111222221221122212122111122111111221111212211121222222222211112211111111111111111111", "positions_angstrom": [[8.335, 9.454, 9.579], [5.124, 1.172, 6.198], [5.323, 3.706, 8.536], [8.865, 1.651, 5.9], [7.66, 2.62, 6.419], [10.136, 1.412, 6.871], [0.779, 1.883, 16.093], [4.007, 0.388, 10.338], [8.237, 4.099, 6.167], [4.528, 6.225, 8.542], [10.114, 9.252, 11.679], [8.641, 9.618, 8.027], [7.549, 8.554, 5.176], [1.008, 3.16, 15.072], [3.37, 3.112, 11.922], [0.167, 6.698, 8.562], [8.772, 8.165, 7.325], [3.753, 8.69, 9.003], [3.001, 10.042, 9.383], [9.89, 0.076, 7.749], [9.758, 3.19, 10.775], [5.121, 1.074, 12.66], [0.75, 8.021, 7.765], [9.733, 7.664, 11.582], [0.688, 10.343, 11.154], [2.434, 0.303, 8.061], [7.244, 8.711, 10.512], [8.072, 7.71, 11.466], [2.379, 3.785, 10.898], [3.333, 4.694, 9.97], [5.025, 7.752, 8.586], [9.002, 6.321, 5.357], [6.164, 1.812, 10.268], [10.246, 2.674, 7.899], [6.586, 1.592, 18.569], [6.013, 2.256, 8.732], [1.406, 0.454, 12.437], [3.163, 4.462, 7.138], [0.095, 2.409, 9.585], [1.181, 4.554, 11.751], [6.378, 9.842, 11.272], [3.552, 1.296, 5.817], [1.809, 5.321, 6.836], [6.064, 1.614, 17.068], [9.44, 5.14, 6.385], [1.423, 5.681, 8.389], [2.34, 0.419, 6.452], [10.302, 3.768, 12.253], [8.935, 7.883, 5.717], [7.305, 10.165, 7.303], [1.759, 9.537, 10.251], [0.347, 2.826, 13.543], [4.047, 4.688, 8.53], [1.264, 8.144, 6.216], [5.156, 1.198, 7.835], [0.493, 4.634, 6.116], [6.21, 7.808, 9.671], [5.392, 0.661, 11.164], [10.458, 0.886, 10.126], [9.471, 5.82, 7.863], [0.996, 1.225, 6.046], [10.416, 8.448, 5.313], [9.04, 4.504, 12.89], [2.024, 6.709, 5.97], [6.22, 2.295, 5.707], [6.49, 9.203, 6.255], [7.465, 2.416, 8.024], [5.609, 8.139, 7.11], [10.288, 7.051, 10.121], [2.268, 9.375, 5.929], [1.645, 2.826, 9.786], [5.518, 10.246, 5.52], [4.302, 5.088, 23.774], [0.088, 6.952, 18.032], [6.787, 10.336, 22.007], [8.262, 3.337, 23.393], [9.528, 6.829, 19.715], [5.386, 8.596, 20.182], [4.88, 4.978, 15.623], [1.537, 3.334, 22.008], [4.304, 8.586, 23.771], [6.784, 3.338, 22.011], [9.509, 3.345, 21.806], [4.305, 1.587, 23.771], [10.132, 7.028, 13.0], [5.672, 5.088, 22.301], [4.262, 10.339, 21.814], [2.738, 1.603, 19.872], [5.447, 1.508, 19.843], [1.537, 6.834, 22.01], [1.862, 1.582, 23.821], [9.557, 1.589, 23.76], [2.87, 5.076, 19.741], [0.423, 5.084, 22.293], [3.858, 0.715, 15.248], [7.116, 8.588, 23.822], [1.862, 5.081, 23.823], [8.229, 5.278, 19.609], [0.007, 10.258, 18.083], [4.652, 8.118, 15.368], [9.379, 3.497, 19.727], [0.426, 8.583, 22.29], [4.258, 6.839, 21.815], [0.187, 5.105, 20.166], [7.525, 0.228, 18.827], [0.496, 4.628, 15.61], [3.872, 10.322, 19.656], [8.229, 8.37, 19.514], [4.053, 6.827, 19.63], [0.427, 1.583, 22.29], [7.117, 1.586, 23.821], [7.526, 5.399, 16.724], [2.664, 3.11, 17.787], [6.59, 8.709, 18.346], [3.842, 3.36, 19.681], [1.862, 8.585, 23.821], [2.554, 10.451, 17.995], [6.786, 6.836, 22.011], [1.539, 10.334, 22.005], [6.034, 6.608, 15.772], [5.634, 6.788, 18.204], [2.788, 6.938, 17.983], [9.555, 5.089, 23.767], [6.629, 4.934, 18.428], [9.557, 8.585, 23.762], [8.263, 6.835, 23.394], [4.257, 3.342, 21.816], [9.51, 6.838, 21.806], [7.115, 5.086, 23.824], [3.008, 3.333, 23.4], [8.263, 10.335, 23.391], [5.674, 1.586, 22.3], [9.513, 10.337, 21.806], [3.009, 10.333, 23.397], [0.184, 8.599, 20.155], [1.222, 1.616, 18.129], [10.309, 1.555, 20.038], [1.464, 8.532, 18.198], [3.009, 6.833, 23.4], [5.675, 8.587, 22.299], [9.357, 10.174, 19.67], [4.912, 9.768, 17.934], [5.417, 5.133, 20.227], [3.67, 9.572, 16.269], [5.1, 3.694, 18.178], [3.053, 1.526, 13.287], [1.842, 8.761, 16.215], [2.828, 8.604, 19.829], [7.127, 6.511, 14.176], [7.195, 8.286, 16.581], [2.613, 3.196, 14.774], [0.044, 3.349, 18.198], [7.573, 2.881, 18.936], [1.453, 5.106, 17.948], [4.37, 2.939, 16.237], [10.405, 9.997, 14.738], [9.077, 5.806, 14.569], [6.366, 4.688, 11.944], [2.673, 6.164, 14.156], [6.637, 9.935, 14.311]]}, "structure_after_r2SCAN": {"cell_angstrom": [10.5, 10.5, 29.0], "elements": "O Si O O Si Si O O O O O Si O Si O Si O O Si O O O O Si Si O Si O Si O Si O O O Si Si O O Si O O O Si O Si O Si Si Si O O O Si Si O O O Si O O O O O O O Si O O O O O O O O O Hf Hf O O O O O O O O Hf O O O O O O O Hf O O O O O O Hf Hf O O O O Hf O Hf Hf O O O Hf Hf O O O O Hf O O O Hf O Hf O O O Hf Hf Hf O Hf O Hf O Hf Hf Hf Hf O O Hf O Tb O O O O O O O Tb Tb Rb Tb Rb Rb Rb", "tags": "1000001100100110001011011011110010101011100100010011000011100010000010102122111222221221122212122111122111111221111212211121222222222211112211111111111111111111", "positions_angstrom": [[8.298, 9.474, 9.571], [5.124, 1.172, 6.198], [5.323, 3.706, 8.536], [8.865, 1.651, 5.9], [7.66, 2.62, 6.419], [10.136, 1.412, 6.871], [0.571, 1.841, 15.744], [3.961, 0.386, 10.373], [8.237, 4.099, 6.167], [4.528, 6.225, 8.542], [10.02, 9.249, 11.582], [8.641, 9.618, 8.027], [7.549, 8.554, 5.176], [0.81, 3.137, 14.766], [3.335, 3.239, 11.875], [0.167, 6.698, 8.562], [8.772, 8.165, 7.325], [3.753, 8.69, 9.003], [2.982, 10.032, 9.38], [9.89, 0.076, 7.749], [9.652, 3.283, 10.592], [5.103, 1.155, 12.608], [0.75, 8.021, 7.765], [9.691, 7.658, 11.541], [0.599, 10.331, 11.087], [2.434, 0.303, 8.061], [7.224, 8.716, 10.507], [8.044, 7.675, 11.412], [2.31, 3.843, 10.849], [3.27, 4.732, 9.919], [5.025, 7.752, 8.586], [9.002, 6.321, 5.357], [6.171, 1.789, 10.248], [10.246, 2.674, 7.899], [6.396, 1.596, 18.141], [6.013, 2.256, 8.732], [1.279, 0.403, 12.396], [3.163, 4.462, 7.138], [0.056, 2.421, 9.546], [1.073, 4.628, 11.62], [6.348, 9.838, 11.273], [3.552, 1.296, 5.817], [1.809, 5.321, 6.836], [5.948, 1.632, 16.618], [9.44, 5.14, 6.385], [1.423, 5.681, 8.389], [2.34, 0.419, 6.452], [10.157, 3.863, 12.06], [8.935, 7.883, 5.717], [7.305, 10.165, 7.303], [1.706, 9.545, 10.208], [0.124, 2.825, 13.269], [4.047, 4.688, 8.53], [1.264, 8.144, 6.216], [5.156, 1.198, 7.835], [0.493, 4.634, 6.116], [6.196, 7.807, 9.672], [5.387, 0.662, 11.148], [10.377, 0.916, 10.114], [9.471, 5.82, 7.863], [0.996, 1.225, 6.046], [10.416, 8.448, 5.313], [8.912, 4.632, 12.672], [2.024, 6.709, 5.97], [6.22, 2.295, 5.707], [6.49, 9.203, 6.255], [7.465, 2.416, 8.024], [5.609, 8.139, 7.11], [10.279, 7.036, 10.109], [2.268, 9.375, 5.929], [1.611, 2.798, 9.8], [5.518, 10.246, 5.52], [4.072, 5.085, 23.326], [-0.15, 6.956, 17.57], [6.557, 10.333, 21.559], [8.032, 3.334, 22.946], [9.306, 6.829, 19.266], [5.163, 8.594, 19.746], [4.705, 5.036, 15.27], [1.307, 3.33, 21.56], [4.074, 8.582, 23.323], [6.554, 3.335, 21.563], [9.279, 3.342, 21.358], [4.075, 1.584, 23.323], [10.109, 7.075, 12.968], [5.442, 5.085, 21.853], [4.032, 10.336, 21.366], [2.528, 1.583, 19.473], [5.241, 1.498, 19.394], [1.307, 6.83, 21.562], [1.632, 1.578, 23.373], [9.327, 1.586, 23.312], [2.669, 5.068, 19.328], [0.193, 5.081, 21.845], [3.682, 0.759, 14.994], [6.886, 8.585, 23.374], [1.632, 5.078, 23.375], [8.018, 5.278, 19.16], [-0.213, 10.251, 17.647], [4.49, 8.182, 14.944], [9.156, 3.494, 19.295], [0.196, 8.58, 21.843], [4.028, 6.836, 21.368], [-0.026, 5.113, 19.706], [7.319, 0.229, 18.414], [0.306, 4.592, 15.333], [3.663, 10.305, 19.229], [8.014, 8.372, 19.105], [3.833, 6.815, 19.196], [0.197, 1.58, 21.842], [6.887, 1.583, 23.373], [7.368, 5.434, 16.326], [2.472, 3.095, 17.408], [6.386, 8.704, 17.948], [3.627, 3.342, 19.245], [1.632, 8.582, 23.374], [2.339, 10.419, 17.602], [6.556, 6.833, 21.564], [1.309, 10.331, 21.557], [5.835, 6.672, 15.352], [5.427, 6.8, 17.775], [2.582, 6.932, 17.555], [9.325, 5.086, 23.319], [6.416, 4.949, 17.994], [9.327, 8.582, 23.314], [8.033, 6.832, 22.947], [4.027, 3.339, 21.368], [9.28, 6.835, 21.358], [6.885, 5.083, 23.376], [2.778, 3.33, 22.952], [8.033, 10.332, 22.944], [5.444, 1.583, 21.852], [9.283, 10.334, 21.358], [2.779, 10.33, 22.949], [-0.028, 8.589, 19.706], [1.018, 1.59, 17.75], [10.1, 1.541, 19.617], [1.249, 8.515, 17.773], [2.779, 6.83, 22.952], [5.445, 8.584, 21.851], [9.144, 10.169, 19.233], [4.727, 9.788, 17.504], [5.212, 5.148, 19.784], [3.46, 9.568, 15.879], [4.923, 3.665, 17.779], [2.96, 1.517, 13.051], [1.638, 8.749, 15.8], [2.612, 8.588, 19.407], [6.954, 6.511, 13.809], [7.062, 8.281, 16.21], [2.404, 3.203, 14.483], [-0.168, 3.31, 17.794], [7.364, 2.885, 18.526], [1.227, 5.086, 17.55], [4.209, 2.98, 15.834], [10.12, 9.981, 14.502], [8.895, 5.848, 14.443], [6.287, 4.879, 11.628], [2.412, 6.286, 13.83], [6.587, 10.349, 14.412]]}, "notes_on_the_results": {"known_limit": "Where our DFT code holds a lanthanide's 4f shell in the core, it uses pslibrary's PAW files with an added f projector. That projector was set by agreement with VASP, so a repeat in VASP isn't wholly independent. "}, "run_times": ["melt and quench of 2 cells with the learned potential PET-MAD, 64 runs (160 atoms): 2,003 to 4,885 s each on 4 vCPUs (AMD EPYC, Intel Xeon).", "r²SCAN relaxation in our DFT code, 125 runs (160 atoms): 117 to 984 s each on 16 vCPUs (AMD EPYC, Intel Xeon).", "HSE06 single point in our DFT code, 4 runs (160 atoms): 508 to 634 s each on 16 vCPUs (AMD EPYC)."]}